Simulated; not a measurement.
{"title": "On α-cristobalite SiO₂(101) with 4.9 F per nm², Zn(CH₃)₂ hands one CH₃ to one Si atom, and leaves with one of the surface's halogen atoms", "sort": "barrier of a ligand exchange", "process": "A model of a step in thermal atomic layer etching. Materials and reagents are varied systematically, so this pair needn't be a known or workable etch.", "equation": "F* + Zn(CH₃)₂ → CH₃* + ZnF(CH₃)", "notation": "A star marks what is bound to the surface. Each gas is the one written molecule, though some would condense or form dimers, as those of Al and Ga do strongly.", "surface": "α-cristobalite SiO₂(101) with 4.9 F per nm². The reacting atom is one of the top Si atoms, chosen for its bonds to F. It starts with 3 O and 1 F as neighbours, of which 1 F is terminal. Only paths that hand the ligand to that atom were searched.", "series": [{"series": "On fluorides and fluorinated surfaces, Zn(CH₃)₂ hands one CH₃ to a metal atom, and leaves with one of the surface's halogen atoms", "what_changes": "the surface", "here": "α-cristobalite SiO₂(101) with 4.9 F per nm²"}, {"series": "On α-cristobalite SiO₂(101) with 4.9 F per nm², a reagent hands one CH₃ to one Si atom, and leaves with one of the surface's halogen atoms", "what_changes": "the reagent", "here": "Zn(CH₃)₂"}], "method": {"slab": "The slab was cut from the bulk crystal, with two sheets of tetrahedra. Its lowest layers are held at the bulk's places, and their cut bonds are capped with H. Its top was annealed with the learned potential PET-MAD-S 1.6, and r²SCAN+rVV10 then chose among several forms. For this record DFT relaxed all but the 40 held atoms of the slab's 104 (Si₃₂H₈O₅₆F₈), in a periodic cell of 12.86 by 12.86 Å at 99° (1.63 nm²) that is 25 Å high.", "dft": "Plane-wave PAW DFT, with a cutoff of 570 eV (around which the plane waves fade out), the Γ point alone, Gaussian smearing of 0.02 eV and a dipole correction. Each gas is one molecule in a box, at the same cutoff. Structures were converged on r²SCAN+rVV10's own forces, to 0.03 eV/Å unless a doubt says otherwise, by our optimiser, in which a learned potential only chooses the next point. Each energy is then a single point with a search for lower electronic states, magnetic ones included. The values in HSE06-D3(BJ), rev-vdW-DF2, RPBE and ωB97M-V are such single points on r²SCAN+rVV10's structures, and not those methods' own minima or saddles. RPBE has no dispersion term, so can put a state that dispersion binds, as it does a large adsorbed molecule, far too high.", "search": "Paths were searched with the potential PET-MAD (PET-MAD-S 1.6, learned from r²SCAN without spin), with D3(BJ) added. From 2 choices of reacting atoms it relaxed 221 poses with the bonds half made, tried to climb from 32 of them to saddles, and drove the bonds from 20 other starts, and found 19 paths, repeats included. 3 of the lowest paths were then tried in DFT. The record gives one that runs downhill from the gas if there is one, and otherwise the lowest, preferring those without side reactions. Each saddle has a negative curvature in DFT, and was followed down on both sides. A lower path, or another reaction altogether, may exist. Any barrier between the gas and the path's start wasn't searched for in DFT. Where a path's products lie above its saddle, it was ranked mostly by their energy in the potential. The potential also searched for deeper bound states, from about 30 starts in which the ligand had already passed. By the potential, none was deep enough for its rise to the products to exceed the path's largest.", "clusters": "A value “on a cluster” is the slab's in ωB97M-V, plus the named method's less ωB97M-V's on C2H11FO3Si2Zn, which is cut from each structure around the reacting atoms, with H on its 5 cut bonds. A gas is its own cluster. Those runs are the DFT code's, all-electron and scalar-relativistic, with the functionals in x2c-TZVPPall with added diffuse functions, and with no counterpoise correction. CCSD(T) is on restricted Hartree–Fock orbitals, with a frozen core and frozen natural orbitals, in x2c-TZVPPall, and MP2 adds the step to x2c-QZVPPall with diffuse functions, without extrapolating. Whatever the cluster leaves out, such as most of a molecule's binding by dispersion, stays the hybrid's. As a test of the cut, the change from r²SCAN+rVV10 to ωB97M-V in the barrier differs by 0.02 eV between cluster and slab, or 1% of that value.", "zero_point_terms": "They are harmonic, from the vibrations of 14 atoms at and around the reacting bonds, with all the others held.", "warnings": "The optimiser's points go through the program's interface for dynamics, which can warn of a trajectory's energy whenever the search jumps to an unrelated structure. A real change of electronic state at a given structure shows against its single point, and is then listed as a doubt."}, "known_errors": ["This sort missed our check against the temperatures at which chlorosilanes begin to exchange Cl for F on fluoride powders, which tests only an order. Over 14 cases, the path's highest point over the free reagent in r²SCAN+rVV10 put 16 of 22 like pairs (73%) in the measured order, where the mark was 75% and chance gives 50%. No other reagent or sort of surface was tested. Si(CH₃)₄, which doesn't react, lay above SiCl₄ on 5 of the 5 fluorides that have both values, where the mark was 5 of 6. No single step's measured barrier was found.", "A search with twice the effort and another seed led DFT to a highest saddle or a product over 0.1 eV lower in 8 of 28 repeated cases (by up to 1.19 eV), and to another sort of outcome in 3. On bare oxides alone, it found a lower one in 4 of 7. A finer k-mesh changed 14 cases' energies by 0.003 eV on average (0.4% of their mean size), and by at most 0.01.", "Molecules and crystals passed our check of the changes between like cases, against measured or tabulated enthalpies, which include the vibrations that these energies lack. r²SCAN+rVV10's mean errors, with their shares of the enthalpies' mean size, were 0.17 eV (5%) for 19 sublimations of halides, 0.10 eV (9%) for 13 gaseous dimers and adducts, 0.31 eV (33%) for 9 gas reactions that each exchange two to four F for Cl (half of it from InF₃ alone) and 0.33 eV (35%) for 4 reactions that form gaseous acetylacetonates. In the first two groups its values mostly lie above the enthalpies. On r²SCAN+rVV10's structures the four shares were 4, 8, 50 and 52% in HSE06-D3(BJ); 11, 10, 39 and 46% in rev-vdW-DF2; 43, 42, 41 and 53% in RPBE; 4, 5, 35 and 24% in ωB97M-V.", "Energies are electronic ones, extrapolated to no smearing, with no zero-point, thermal or entropy terms and no spin–orbit coupling. They hold for this slab and coverage, and the slab's size wasn't varied for this case."], "reacting_bonds": {"site_and_mechanism": "Zn goes to a terminal F of the same Si atom", "bonds_to_form": ["C106–Si82", "Zn105–F102"], "bonds_to_break": ["Zn105–C106"], "bonds_free_to_break_or_stay": ["F102–Si82"]}, "outcome": "One saddle was found on the path.", "values": [{"quantity": "barrier", "definition": "The energy of the saddle less that of the path's start.", "eV": {"r²SCAN+rVV10": 1.25, "CCSD(T) on a cluster": 1.28, "HSE06-D3(BJ)": 1.27, "rev-vdW-DF2": 1.28, "RPBE": 1.49, "ωB97M-V": 1.27}, "agreement": "The slab's 4 methods with dispersion span 0.03 eV, or 2% of r²SCAN+rVV10's value.", "zero_point_term_to_add_eV": {"r²SCAN+rVV10": 0.0}}, {"quantity": "saddle's energy from the gas", "definition": "The energy of the saddle less that of the reactants apart. It's negative where the saddle lies below the gas's level.", "eV": {"r²SCAN+rVV10": 0.88, "CCSD(T) on a cluster": 0.91, "HSE06-D3(BJ)": 0.89, "rev-vdW-DF2": 1.02, "RPBE": 1.77, "ωB97M-V": 0.91}, "agreement": "The slab's 4 methods with dispersion agree on the sign, and span 0.14 eV, or 16% of r²SCAN+rVV10's value. RPBE, without dispersion, has the same sign as r²SCAN+rVV10.", "zero_point_term_to_add_eV": {"r²SCAN+rVV10": 0.03}}, {"quantity": "reverse barrier", "definition": "The energy of the saddle less that of the path's end.", "eV": {"r²SCAN+rVV10": 1.15, "CCSD(T) on a cluster": 1.07, "HSE06-D3(BJ)": 1.17, "rev-vdW-DF2": 1.23, "RPBE": 1.43, "ωB97M-V": 1.16}, "agreement": "The slab's 4 methods with dispersion span 0.08 eV, or 7% of r²SCAN+rVV10's value.", "zero_point_term_to_add_eV": {"r²SCAN+rVV10": -0.01}}, {"quantity": "largest rise", "definition": "Each method's own largest rise from one state to a later one, between the reactants and the products, among the states that it calculated. In r²SCAN+rVV10 it's from the path's start to the saddle.", "eV": {"r²SCAN+rVV10": 1.25, "CCSD(T) on a cluster": 1.28, "HSE06-D3(BJ)": 1.27, "rev-vdW-DF2": 1.28, "RPBE": 1.77, "ωB97M-V": 1.27}, "agreement": "The slab's 4 methods with dispersion span 0.03 eV, or 2% of r²SCAN+rVV10's value.", "zero_point_term_to_add_eV": {"r²SCAN+rVV10": 0.0}}, {"quantity": "adsorption energy", "definition": "The energy of the path's start less that of the reactants apart. It's negative where the gas binds, before it reacts. Only places near the reacting sites were searched.", "eV": {"r²SCAN+rVV10": -0.37, "CCSD(T) on a cluster": -0.36, "HSE06-D3(BJ)": -0.37, "rev-vdW-DF2": -0.26, "RPBE": 0.28, "ωB97M-V": -0.36}, "agreement": "The slab's 4 methods with dispersion agree on the sign, and span 0.11 eV, or 30% of r²SCAN+rVV10's value. RPBE, without dispersion, has the opposite sign to r²SCAN+rVV10.", "zero_point_term_to_add_eV": {"r²SCAN+rVV10": 0.03}}, {"quantity": "reaction energy", "definition": "The energy of the products apart less that of the reactants apart. It's negative where the step releases energy. The surface after was relaxed from this path's end, and may not be in its lowest form.", "eV": {"r²SCAN+rVV10": 0.25, "CCSD(T) on a cluster": 0.33, "HSE06-D3(BJ)": 0.2, "rev-vdW-DF2": 0.15, "RPBE": 0.22, "ωB97M-V": 0.23}, "agreement": "The slab's 4 methods with dispersion agree on the sign, and span 0.10 eV, or 40% of r²SCAN+rVV10's value. RPBE, without dispersion, has the same sign as r²SCAN+rVV10.", "zero_point_term_to_add_eV": {"r²SCAN+rVV10": 0.03}}, {"quantity": "reaction energy before anything leaves", "definition": "The energy of the path's end less that of the reactants apart.", "eV": {"r²SCAN+rVV10": -0.27, "CCSD(T) on a cluster": -0.16, "HSE06-D3(BJ)": -0.27, "rev-vdW-DF2": -0.21, "RPBE": 0.34, "ωB97M-V": -0.25}, "agreement": "The slab's 4 methods with dispersion agree on the sign, and span 0.06 eV, or 22% of r²SCAN+rVV10's value. RPBE, without dispersion, has the opposite sign to r²SCAN+rVV10.", "zero_point_term_to_add_eV": {"r²SCAN+rVV10": 0.04}}, {"quantity": "desorption energy of what leaves", "definition": "The energy of the products apart less that of the path's end. It includes the surface's relaxation afterwards, and no barrier to it was searched for.", "eV": {"r²SCAN+rVV10": 0.53, "CCSD(T) on a cluster": 0.49, "HSE06-D3(BJ)": 0.47, "rev-vdW-DF2": 0.36, "RPBE": -0.12, "ωB97M-V": 0.48}, "agreement": "The slab's 4 methods with dispersion agree on the sign, and span 0.17 eV, or 32% of r²SCAN+rVV10's value. RPBE, without dispersion, has the opposite sign to r²SCAN+rVV10.", "zero_point_term_to_add_eV": {"r²SCAN+rVV10": -0.02}}], "rate_constants": {"about": "log₁₀ of rates in s⁻¹ over one saddle at one site, by harmonic transition-state theory. Each takes its method's energies, and r²SCAN+rVV10's quantum vibrations of the atoms that the zero-point terms cover, with those under 50 cm⁻¹ raised to that. The spread is that of the methods with dispersion. It isn't the whole error, since tunnelling, other paths, anharmonic motion and the other atoms' entropy are left out. None is given where a barrier is too low for the theory, or from a molecule that the method binds by under 3kT. They haven't been checked against measurements, and aren't rates of growth or etching.", "tables": [{"of": "From the gas over the saddle. It's for a free site and an ideal gas at 1 Torr, and holds while adsorbed molecules mostly desorb again. None is given where they would mostly fill the site.", "rates": [{"celsius": 150, "log10_per_second": {"r²SCAN+rVV10": -10.3, "CCSD(T) on a cluster": -10.7, "HSE06-D3(BJ)": -10.5, "rev-vdW-DF2": -12.0, "RPBE": -20.9, "ωB97M-V": -10.7}, "spread_in_decades": 1.7}, {"celsius": 250, "log10_per_second": {"r²SCAN+rVV10": -8.1, "CCSD(T) on a cluster": -8.5, "HSE06-D3(BJ)": -8.3, "rev-vdW-DF2": -9.5, "RPBE": -16.7, "ωB97M-V": -8.5}, "spread_in_decades": 1.4}, {"celsius": 350, "log10_per_second": {"r²SCAN+rVV10": -6.6, "CCSD(T) on a cluster": -6.9, "HSE06-D3(BJ)": -6.8, "rev-vdW-DF2": -7.8, "RPBE": -13.9, "ωB97M-V": -6.9}, "spread_in_decades": 1.2}]}, {"of": "From the path's start over the saddle. The molecule can desorb instead, so this doesn't rank gases by how readily they react.", "rates": [{"celsius": 150, "log10_per_second": {"r²SCAN+rVV10": -3.3, "CCSD(T) on a cluster": -3.6, "HSE06-D3(BJ)": -3.5, "rev-vdW-DF2": -3.7, "RPBE": null, "ωB97M-V": -3.5}, "spread_in_decades": 0.4}, {"celsius": 250, "log10_per_second": {"r²SCAN+rVV10": -0.5, "CCSD(T) on a cluster": -0.7, "HSE06-D3(BJ)": -0.6, "rev-vdW-DF2": -0.8, "RPBE": null, "ωB97M-V": -0.7}, "spread_in_decades": 0.3}, {"celsius": 350, "log10_per_second": {"r²SCAN+rVV10": 1.5, "CCSD(T) on a cluster": 1.3, "HSE06-D3(BJ)": 1.3, "rev-vdW-DF2": 1.2, "RPBE": null, "ωB97M-V": 1.3}, "spread_in_decades": 0.3}]}, {"of": "Backwards from the path's end over the saddle. The molecule can desorb instead, so this doesn't rank gases by how readily they react.", "rates": [{"celsius": 150, "log10_per_second": {"r²SCAN+rVV10": -2.5, "CCSD(T) on a cluster": -1.5, "HSE06-D3(BJ)": -2.7, "rev-vdW-DF2": -3.4, "RPBE": null, "ωB97M-V": -2.6}, "spread_in_decades": 1.9}, {"celsius": 250, "log10_per_second": {"r²SCAN+rVV10": 0.1, "CCSD(T) on a cluster": 0.9, "HSE06-D3(BJ)": -0.1, "rev-vdW-DF2": -0.7, "RPBE": null, "ωB97M-V": 0.0}, "spread_in_decades": 1.6}, {"celsius": 350, "log10_per_second": {"r²SCAN+rVV10": 1.8, "CCSD(T) on a cluster": 2.5, "HSE06-D3(BJ)": 1.7, "rev-vdW-DF2": 1.2, "RPBE": null, "ωB97M-V": 1.7}, "spread_in_decades": 1.3}]}]}, "notes": ["Where two minima follow each other on the path, the saddle between them wasn't located. They can differ in conformation or in bonding."], "states": {"about": "All of these are r²SCAN+rVV10's, unless a key names another method. An atom's number is its place in the cell, and a bonded neighbour is any atom within about 1.3 times the sum of the covalent radii, which at a saddle can be a mere contact. Energies count from the surface before the step, with any arriving gas far away. An imaginary wavenumber is from DFT's curvature along a direction that the optimiser's model gave, so its size is a lower limit. Stiff vibrations are the harmonic ones above 1300 cm⁻¹, of the atoms around the reacting bonds alone. A slab's gap and edges are those of the whole thin slab at its k-points, surface states and underside included, so they aren't the material's own. Where a molecule has no bound empty level, its LUMO is a state of its box. The dipole is the whole cell's, and is positive where its positive end is on top.", "in_order": [{"state": "the surface before the step", "is": "a minimum", "lengths_Å": {"F102–Si82": 1.57}, "bonded_neighbours_Å": {"Si82": "F102 1.57, O86 1.61, O80 1.61, O58 1.62", "F102": "Si82 1.57"}, "bader_charges_e": {"Si82": 3.37, "F102": -0.86}, "gap_eV": {"r²SCAN+rVV10": 7.07, "HSE06-D3(BJ)": 8.23}, "band_edges_from_the_vacuum_eV": {"r²SCAN+rVV10": {"highest_filled": -9.39, "lowest_empty": -2.32}, "HSE06-D3(BJ)": {"highest_filled": -10.29, "lowest_empty": -2.06}}, "dipole_e_Å": -1.07}, {"state": "the arriving gas", "is": "a molecule of ZnC₂H₆", "lengths_Å": {"Zn105–C106": 1.91}, "bonded_neighbours_Å": {"Zn105": "C110 1.91, C106 1.91", "C106": "H109 1.09, H107 1.09, H108 1.09, Zn105 1.91"}, "bader_charges_e": {"Zn105": 0.8, "C106": -0.37}, "homo_lumo_gap_eV": {"r²SCAN+rVV10": 5.91, "HSE06-D3(BJ)": 6.18}}, {"state": "the path's start", "is": "a minimum", "energy_eV": -0.37, "lengths_Å": {"C106–Si82": 3.75, "Zn105–F102": 3.07, "Zn105–C106": 1.92, "F102–Si82": 1.57}, "bonded_neighbours_Å": {"Si82": "F102 1.57, O80 1.61, O86 1.61, O58 1.61", "F102": "Si82 1.57", "Zn105": "C110 1.92, C106 1.92", "C106": "H108 1.09, H107 1.09, H109 1.09, Zn105 1.92"}, "bader_charges_e": {"Si82": 3.37, "F102": -0.86, "Zn105": 0.83, "C106": -0.37, "sum over the atoms from the gas": 0.02}, "gap_eV": {"r²SCAN+rVV10": 4.21, "HSE06-D3(BJ)": 4.98}, "dipole_e_Å": -1.03}, {"state": "the saddle", "is": "a saddle", "energy_eV": 0.88, "lengths_Å": {"C106–Si82": 2.05, "Zn105–F102": 2.24, "Zn105–C106": 2.19, "F102–Si82": 1.69}, "angles_deg": {"Zn105–C106–Si82": 75, "F102–Si82–C106": 84, "C106–Zn105–F102": 69, "Si82–F102–Zn105": 81}, "imaginary_wavenumber_per_cm": 63, "bonded_neighbours_Å": {"Si82": "O80 1.65, O86 1.69, O58 1.70, F102 1.69, C106 2.05, Zn105 2.59", "F102": "Si82 1.69, Zn105 2.24", "Zn105": "C110 1.91, C106 2.19, O86 2.22, F102 2.24, Si82 2.59", "C106": "H109 1.09, H107 1.09, H108 1.12, Si82 2.05, Zn105 2.19"}, "bader_charges_e": {"Si82": 3.31, "F102": -0.87, "Zn105": 1.01, "C106": -0.67}, "gap_eV": {"r²SCAN+rVV10": 5.87, "HSE06-D3(BJ)": 6.65}, "dipole_e_Å": -0.45, "other_bonds_since_the_reactants": "O86–Zn105 formed"}, {"state": "intermediate 1", "is": "a minimum", "energy_eV": 0.2, "lengths_Å": {"C106–Si82": 1.86, "Zn105–F102": 1.88, "Zn105–C106": 3.87, "F102–Si82": 1.93}, "other_bonds_since_the_reactants": "O86–Zn105 formed"}, {"state": "the path's end", "is": "a minimum", "energy_eV": -0.27, "lengths_Å": {"C106–Si82": 1.82, "Zn105–F102": 1.76, "Zn105–C106": 5.2, "F102–Si82": 3.81}, "bonded_neighbours_Å": {"Si82": "O86 1.62, O80 1.64, O58 1.64, C106 1.82", "F102": "Zn105 1.76", "Zn105": "F102 1.76, C110 1.89", "C106": "H109 1.09, H108 1.09, H107 1.09, Si82 1.82"}, "bader_charges_e": {"Si82": 3.26, "F102": -0.74, "Zn105": 1.03, "C106": -0.81}, "gap_eV": {"r²SCAN+rVV10": 5.94, "HSE06-D3(BJ)": 6.72}, "dipole_e_Å": -0.55}, {"state": "the surface after the step", "is": "a minimum", "lengths_Å": {"C106–Si82": 1.83}, "stiff_vibrations_per_cm": [1442, 1448, 3037, 3117, 3119], "bonded_neighbours_Å": {"Si82": "O86 1.63, O80 1.63, O58 1.64, C106 1.83", "C106": "H108 1.09, H109 1.09, H107 1.09, Si82 1.83"}, "bader_charges_e": {"Si82": 3.26, "C106": -0.81}, "gap_eV": {"r²SCAN+rVV10": 6.92, "HSE06-D3(BJ)": 7.95}, "band_edges_from_the_vacuum_eV": {"r²SCAN+rVV10": {"highest_filled": -8.91, "lowest_empty": -1.99}, "HSE06-D3(BJ)": {"highest_filled": -9.69, "lowest_empty": -1.74}}, "dipole_e_Å": -0.76}, {"state": "the leaving gas", "is": "a molecule of ZnCH₃F", "lengths_Å": {"Zn105–F102": 1.73}, "stiff_vibrations_per_cm": [1452, 1453, 3037, 3124, 3126], "bonded_neighbours_Å": {"F102": "Zn105 1.73", "Zn105": "F102 1.73, C110 1.89"}, "bader_charges_e": {"F102": -0.72, "Zn105": 1.01}, "homo_lumo_gap_eV": {"r²SCAN+rVV10": 6.91, "HSE06-D3(BJ)": 7.41}}]}, "structures": {"about": "Positions in Å of the reacting groups and the atoms that hold them, with the vacuum along +z. The minima and saddles are r²SCAN+rVV10's. The slab is periodic in its plane, so two bonded atoms may be printed a cell apart.", "the path's start": "O58 3.64 1.48 11.74; O80 2.19 3.55 12.38; Si82 3.50 2.70 12.79; O86 4.81 3.63 12.80; F102 3.32 2.14 14.24; Zn105 5.09 4.26 15.57; C106 3.51 5.35 15.44; H107 2.65 4.83 15.87; H108 3.63 6.30 15.96; H109 3.26 5.58 14.40; C110 6.66 3.16 15.69; H111 7.56 3.74 15.91; H112 6.55 2.41 16.48; H113 6.82 2.62 14.75", "the saddle": "O58 3.67 1.67 11.70; O80 2.18 3.47 12.40; Si82 3.50 2.71 13.03; O86 4.93 3.59 12.86; F102 3.94 1.44 14.05; Zn105 5.12 3.08 15.01; C106 3.02 3.66 14.78; H107 2.05 3.18 14.95; H108 3.41 3.61 15.83; H109 2.85 4.72 14.58; C110 6.83 2.92 15.85; H111 7.29 3.90 15.98; H112 6.75 2.43 16.82; H113 7.48 2.32 15.21", "the path's end": "O58 3.68 1.51 11.76; O80 2.22 3.54 12.41; Si82 3.52 2.68 12.89; O86 4.81 3.68 12.83; F102 6.95 2.14 14.45; Zn105 8.48 2.19 15.31; C106 3.33 2.01 14.57; H107 4.25 1.49 14.85; H108 3.17 2.81 15.29; H109 2.50 1.31 14.64; C110 10.11 2.24 16.26; H111 10.31 3.26 16.58; H112 10.06 1.60 17.14; H113 10.93 1.91 15.62"}, "run_times": ["search for a molecule's low forms with the learned potential OrbMol-v2, 2 runs (6 to 9 atoms): 13 to 14 s each on 8 vCPUs (AMD EPYC, Intel Xeon).", "search for the step's paths with the learned potential PET-MAD and D3(BJ) (113 atoms): 4,283 s on 16 vCPUs (AMD EPYC).", "r²SCAN+rVV10 relaxation, with the learned potential PET-MAD choosing the steps, 6 runs (104 to 113 atoms): 36 to 273 s each on 16 vCPUs (AMD EPYC, Intel Xeon).", "r²SCAN+rVV10 single point, with a search for lower electronic states, 10 runs (104 to 113 atoms): 45 to 159 s each on 16 vCPUs (AMD EPYC, AMD EPYC 9755, Intel Xeon).", "r²SCAN+rVV10 relaxation of a molecule in the DFT code, with the learned potential PET-MAD choosing the steps, 3 runs (6 to 9 atoms): 24 to 90 s each on 8 vCPUs (AMD EPYC, Intel Xeon).", "r²SCAN+rVV10 single point of a molecule in the DFT code, with a search for lower electronic states, 5 runs (6 to 9 atoms): 26 to 72 s each on 8 vCPUs (AMD EPYC, Intel Xeon).", "r²SCAN+rVV10 search for saddles and their ends in the DFT code, with the learned potential PET-MAD choosing the steps, 2 runs (113 atoms): 772 to 1,145 s each on 16 vCPUs (AMD EPYC, Intel Xeon).", "rev-vdW-DF2 single point of a molecule in the DFT code, with a search for lower electronic states, 4 runs (6 to 9 atoms): 17 to 65 s each on 8 vCPUs (AMD EPYC, Intel Xeon).", "RPBE single point of a molecule in the DFT code, with a search for lower electronic states, 4 runs (6 to 9 atoms): 11 to 16 s each on 8 vCPUs (AMD EPYC, AMD EPYC 9755).", "HSE06-D3(BJ) single point of a molecule in the DFT code, with a search for lower electronic states, 4 runs (6 to 9 atoms): 25 to 40 s each on 8 vCPUs (AMD EPYC, AMD EPYC 9755).", "ωB97M-V single point of a molecule in the DFT code, with a search for lower electronic states, 2 runs (6 to 9 atoms): 161 to 242 s each on 8 vCPUs (Intel Xeon).", "rev-vdW-DF2 single point, with a search for lower electronic states, 3 runs (104 to 107 atoms): 32 to 52 s each on 16 vCPUs (AMD EPYC).", "RPBE single point, with a search for lower electronic states, 3 runs (104 to 107 atoms): 19 to 46 s each on 16 vCPUs (AMD EPYC).", "HSE06-D3(BJ) single point, with a search for lower electronic states, 2 runs (104 to 107 atoms): 16 to 18 s each on one H200.", "ωB97M-V single point, with a search for lower electronic states, 2 runs (104 to 107 atoms): 29 to 31 s each on one H200.", "rev-vdW-DF2 single points on 4 structures in the DFT code, with a search for lower electronic states (113 atoms): 309 s on 16 vCPUs (Intel Xeon).", "RPBE single points on 4 structures in the DFT code, with a search for lower electronic states (113 atoms): 255 s on 16 vCPUs (Intel Xeon).", "HSE06-D3(BJ) single points on 4 structures in the DFT code, with a search for lower electronic states (113 atoms): 55 s on one H100.", "ωB97M-V single points on 4 structures in the DFT code, with a search for lower electronic states (113 atoms): 111 s on one H100.", "r²SCAN+rVV10 force constants by finite differences in the DFT code, 5 runs (104 to 113 atoms): 197 to 1,599 s each on 16 vCPUs (AMD EPYC, AMD EPYC 9755, Intel Xeon).", "r²SCAN+rVV10 force constants by finite differences in the DFT code, 2 runs (6 to 9 atoms): 254 to 492 s each on 8 vCPUs (Intel Xeon).", "search for bound states with the learned potential PET-MAD and D3(BJ) (113 atoms): 140 s on 16 vCPUs (Intel Xeon).", "HSE06-D3(BJ) single point, with a search for lower electronic states (104 atoms): 127 s on 16 vCPUs (AMD EPYC).", "ωB97M-V single point, with a search for lower electronic states (104 atoms): 360 s on 16 vCPUs (AMD EPYC).", "search for low forms with the learned potential PET-MAD and D3(BJ) (107 atoms): 985 s on 16 vCPUs (Intel Xeon).", "r²SCAN+rVV10 relaxation of a molecule in the DFT code, with the learned potential OrbMol-v2 choosing the steps, 2 runs (6 to 9 atoms): 19 to 20 s each on 16 vCPUs (AMD EPYC).", "a run of the DFT code that needed more memory, 2 runs (6 to 9 atoms): 49 to 50 s each on 8 vCPUs (AMD EPYC).", "ωB97M-V single point of a molecule in the DFT code, with a search for lower electronic states, 2 runs (6 to 9 atoms): 17 to 18 s each on one H200.", "single points of a molecule or a capped cluster in HSE06-D3(BJ), ωB97M-V, r²SCAN+rVV10, in a triple-zeta basis, in the DFT code, 7 runs (6 to 20 atoms): 6 to 23 s each on 8 vCPUs (AMD EPYC).", "CCSD(T) of a molecule or a capped cluster in a triple-zeta basis, with MP2 in a quadruple-zeta one, in the DFT code, 2 runs (11 to 14 atoms): 29 to 42 s each on 16 vCPUs (Intel Xeon 6975P-C, Intel Xeon Platinum 8488C).", "CCSD(T) of a molecule or a capped cluster in a triple-zeta basis, with MP2 in a quadruple-zeta one, in the DFT code, 2 runs (6 to 9 atoms): 18 to 29 s each on 8 vCPUs (AMD EPYC).", "CCSD(T) of a molecule or a capped cluster in a triple-zeta basis, with MP2 in a quadruple-zeta one, in the DFT code, 3 runs (20 atoms): 60 to 551 s each on 32 vCPUs (AMD EPYC, Intel Xeon)."]}